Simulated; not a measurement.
{"formula": "YAgMo2O8", "space_group": "P-1", "property": "lattice thermal conductivity", "of": {"temperature_K": 300}, "method": {"name": "harmonic phonons by finite displacements in r²SCAN", "program": "Our DFT code for the forces and phonopy 4.13 for the interpolation, with our own scripts for the force constants and sums", "known_error": "In our tests of r²SCAN, 11 of 136 crystals with a measured structure had an imaginary mode, and in 7 crystals whose lowest mode was at 20i to 73i cm⁻¹, VASP's lay within 9 cm⁻¹ of it."}, "notes": ["Wavevectors q are in the reciprocal axes of the conventional cell.", "The remaining notes are on the crystal's structure and ground state.", "r²SCAN puts Cu's and Ag's filled d levels too high, so such a compound's gap is typically 0.8 to 1.5 eV too narrow, and can close."], "caution": "Some of these results are doubtful; see the notes after them.", "values": {"conductivity_W_per_m_K": null}, "structure": {"cell": {"a": 5.415, "b": 5.722, "c": 6.156, "alpha": 114.01, "beta": 109.6, "gamma": 96.21}, "sites": [["Ag", "1a", 0, 0, 0], ["Y", "1e", 0.5, 0.5, 0], ["Mo", "2i", 0.2521, 0.7243, 0.5357], ["O", "2i", 0.1186, 0.5081, 0.7017], ["O", "2i", 0.2246, 0.037, 0.7264], ["O", "2i", 0.3056, 0.7393, 0.2739], ["O", "2i", 0.4245, 0.2885, 0.2605]], "relaxed_in": "r²SCAN", "starting_structure": "a calculated one from the Alexandria database"}, "ground_state": {"method": "r²SCAN", "program": "our DFT code", "energy_above_hull_meV_per_atom": 37, "magnetic_order": "none"}, "notes_on_the_results": {"notes": ["No conductivity was calculated, since the Boltzmann equation needs every phonon to be real.", "There are imaginary modes at 2 of the 8 wavevectors that were calculated. The lowest calculated mode is 31i cm⁻¹ at q = (1/2, 1/2, 1/2). It has 38% of its kinetic energy on Mo, 37% on Ag and 20% on O. Ag moves furthest. So the crystal would distort at 0 K, unless zero-point motion prevents it. Heat can make such a structure stable, which harmonic phonons can't show.", "The remaining notes are on the crystal's structure and ground state.", "The crystal lies 37 meV per atom above another structure of this formula, one built by analogy with a form of YAgW₂O₈, in space group C2/m."]}, "run_times": {"this_property": ["Our DFT code, r²SCAN single point, 178 runs: from 7 s (12 atoms, 192 k-points) to 65 s (24 atoms, 96 k-points) on 16 vCPUs, summing to 80 min.", "Our DFT code, r²SCAN DFPT permittivity and Born charges with their ground state (12 atoms, 100 k-points, further k-points of its own for the field's response): 22 s on 16 vCPUs (Intel Xeon).", "phonopy, phonon spectrum and thermal properties from given force constants (12 atoms): 18 s on 4 vCPUs (Intel Xeon).", "phonopy, phonon density of states from given force constants (12 atoms): 7 s on 4 vCPUs (Intel Xeon).", "Together these used 21 vCPU-hours."]}}